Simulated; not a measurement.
{"formula": "CoNi4Al5", "space_group": "P4/mmm", "property": "magnetocrystalline anisotropy and orbital moments", "method": {"name": "r²SCAN with spin–orbit coupling, in the projected form, by second variation, summed by tetrahedra", "program": "dft", "known_error": "On 20 ferromagnetic metals in our tests, given their measured structures and orders, it had the measured easy direction for 16 and the anisotropy constant within a factor of two for 10, but another order can reverse its sign. r²SCAN has no unique form for spins that can tilt. On 60 random magnets with small cells, in the DFT code but with smearing, older PAW data and coarser k-meshes, the spin–orbit part in its multicollinear form, which we trust less, differed from the projected form's by a median of 21%, and had the other sign for 6. In the projected form, second variation came within 10% of self-consistent runs for 56 of the 58 of those that had both."}, "notes": ["The anisotropy is for 0 K, and includes the dipolar energy. We haven't tested the orbital moments against measurements.", "An element's sites are numbered as they come in the structure.", "The remaining notes are on the crystal's structure and ground state.", "r²SCAN puts the magnetic metals Cr, Fe and Co too low in energy beside many of their compounds, so one that has been made can seem unstable, most of all where that element is among its competing phases.", "r²SCAN can give a metal moments that are too large, or that the real one lacks, and can choose the wrong order."], "caution": "The crystal's structure or ground state is in some doubt; see the notes after the results.", "values": {"anisotropy_constant_MJ_per_m3": -0.019, "anisotropy_energy_meV_per_magnetic_atom": -0.014, "easy_plane_at_right_angles_to": "c", "direction_is_clear_of_the_k_point_error": true, "spin_magnetisation_T": 0.06, "orbital_moments_μB": {"spins along c": {"Co": 0.02, "Ni1": 0.001}, "spins along a": {"Co": 0.026, "Ni1": 0.003}}}, "structure": {"cell": {"a": 2.863, "c": 14.246}, "sites": [["Co", "1a", 0, 0, 0], ["Ni", "2g", 0, 0, 0.1987], ["Ni", "2g", 0, 0, 0.3986], ["Al", "1d", 0.5, 0.5, 0.5], ["Al", "2h", 0.5, 0.5, 0.0972], ["Al", "2h", 0.5, 0.5, 0.299]], "relaxed_in": "r²SCAN", "starting_structure": "a calculated one from the Alexandria database"}, "ground_state": {"method": "r²SCAN", "program": "dft", "energy_above_hull_meV_per_atom": 5, "magnetic_order": "ferromagnetic", "kind_of_order_is_decided_in_this_method": false}, "notes_on_the_results": {"notes": ["Spin–orbit coupling is added to the collinear state by second variation. In r²SCAN the spin moments within atomic spheres are Co 0.76, Ni1 0.05, Ni2 −0.03 μB.", "The spins lie in the plane at right angles to c. Along c they cost 0.0137 meV per magnetic atom more, so K = −0.0188 MJ/m³, to within about 0.0029 from the k-points and how they are summed.", "In meV per magnetic atom, the energy along a less that along c is made of −0.0090 from spin–orbit coupling in second variation with smearing, −0.0003 from removing the smearing and −0.0045 from the dipolar fields between the atoms (without a sample's shape). Half the change in each element's spin–orbit energy is Co −0.0143, Ni +0.0047, Al +0.0003. That splits what two elements cause together equally between them, and would add up to the first part if second order were exact.", "Orbital moments are means over a site's atoms, projected on orthogonalised (Löwdin) atomic orbitals, in second variation, and positive where parallel to the atom's spin.", "The anisotropy field 2|K|/M would be 0.77 T, but no field, magnetic hardness or energy product is given as a value where μ₀M is under 0.2 T.", "The dipolar part is summed over the spin density of the run without spin–orbit coupling. It leaves out each atom's field on itself, taking an atom to be all the points that lie nearest to it. With touching spheres as the atoms, it would be −0.0041 meV per magnetic atom, in place of −0.0045.", "In its projected form, r²SCAN sees the spin density only along the direction that is being tested, so a tilt of the spins away from that direction has no exchange field.", "The finest k-mesh has 4,056 points. The directions' energies are summed on it by tetrahedra, which have no smearing but converge more slowly with the k-mesh. The density, the spin and orbital moments and the elements' shares have a Gaussian smearing of 0.1 eV. The PAW data and the cutoff, of 561 eV, are the defaults of the DFT code.", "The remaining notes are on the crystal's structure and ground state.", "The magnetic order is undecided, since the lowest states are too close to rank with confidence."]}, "run_times": {"this_property": ["r²SCAN single point (10 atoms, 507 k-points, spin-polarised): 26 s on 4 vCPUs (Intel Xeon).", "NumPy and SciPy, dipolar sum over the spin density: 6 s on 4 vCPUs (Intel Xeon).", "r²SCAN single point with force-theorem magnetic anisotropy, continued from the converged state (10 atoms, 507 k-points, 4,056-point k-mesh for the non-self-consistent bands, spin-polarised): 3.5 min on 4 vCPUs (Intel Xeon).", "Together these used 16 vCPU-minutes."]}}